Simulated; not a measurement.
{"formula": "Fe4AgAl5", "space_group": "P4/mmm", "property": "plasma frequency and Fermi velocity", "method": {"name": "r²SCAN", "program": "The DFT code and BoltzTraP2 26.3.1", "known_error": "In our tests on 28 metals, its plasma frequencies missed the measured ones by 13% in the median and were mostly too high, most of all in the magnets Fe and FeSn, at 1.7 and 2.6 times the measured."}, "notes": ["BoltzTraP2 interpolated the bands from 225 irreducible k-points. The sums over the Fermi surface are at 300 K, without spin–orbit coupling. The plasma frequency is Drude's, unscreened. All electrons are taken to have one mean free path λ, which isn't calculated. Correlations that make electrons heavier are left out.", "These are the figures of the magnetic order that is given, and can change much with that order.", "The remaining notes are on the crystal's structure and ground state.", "r²SCAN puts the magnetic metals Cr, Fe and Co too low in energy beside many of their compounds, so one that has been made can seem unstable, most of all where that element is among its competing phases.", "r²SCAN can give a metal moments that are too large, or that the real one lacks, and can choose the wrong order."], "values": {"plasma_frequency_eV": 3.42, "rms_fermi_velocity_1e5_m_per_s": 3.78, "resistivity_times_mean_free_path_1e-16_ohm_m2": 17.2, "lowest_plasma_frequency_eV": 1.88, "highest_plasma_frequency_eV": 3.97, "resistivity_times_mean_free_path_along_best_axis_1e-16_ohm_m2": 12.9, "resistivity_times_mean_free_path_along_worst_axis_1e-16_ohm_m2": 53.0}, "structure": {"cell": {"a": 2.981, "c": 14.634}, "sites": [["Fe", "2g", 0, 0, 0.2142], ["Fe", "2g", 0, 0, 0.4102], ["Ag", "1a", 0, 0, 0], ["Al", "1d", 0.5, 0.5, 0.5], ["Al", "2h", 0.5, 0.5, 0.1246], ["Al", "2h", 0.5, 0.5, 0.3095]], "relaxed_in": "r²SCAN", "starting_structure": "a calculated one from the Alexandria database"}, "ground_state": {"method": "r²SCAN", "program": "dft", "energy_above_hull_meV_per_atom": 58, "magnetic_order": "antiferromagnetic"}, "notes_on_the_results": {"notes": ["The plasma frequency is 3.97 eV in the ab plane and 1.88 along c, with a root mean square of 3.42. On their own k-mesh, these sums have 0.41 states per eV and atom at the Fermi level.", "The resistivity times λ is 12.9 × 10⁻¹⁶ Ω m² in the ab plane and 53.0 along c, with a harmonic mean of 17.2."]}, "run_times": {"this_property": ["r²SCAN single point with band energies, 5 runs (20 atoms, 392 k-points, spin-polarised): from 19 s (bands at 90 k-points) to 63 s (bands at 320 k-points) on 16 vCPUs (AMD EPYC), summing to 3.5 min.", "BoltzTraP2, band interpolation and Boltzmann transport, 3 runs (20 atoms): from 5 s (20 bands, 44 irreducible k-points) to 9 s (22 bands, 225 irreducible k-points) on 4 vCPUs (Intel Xeon), summing to 19 s.", "Together these used 56 vCPU-minutes."]}}